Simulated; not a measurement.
{"material": "P-3m1 PtSe₂(0001) on Fm-3m PbSe(100)", "family": "metals on semiconductors and insulators", "design": {"substrate": "PbSe", "film": "PtSe2", "fit": 1}, "method": "One abrupt interface between two stoichiometric slabs in vacuum, at 0 K, with the film strained to the substrate. Indices are on the axes of each space group's standard setting. Each crystal was relaxed beforehand in r²SCAN+rVV10 in VASP. The learned potential PET-MAD ranked its faces and endings, and with D3 chose the arrangement, and but for magnetic metals and some other magnets set the film's thinning and inner displacements and each slab's far face, which DFT holds as they are. r²SCAN+rVV10 in our DFT code (PAW, 480 eV, dipole correction) relaxed up to 6 Å on each side of the interface, and the same atoms of each slab alone, for up to three pairs of endings. The values are those of the pair with the highest work of separation less the cost of its two cuts, which is the potential's less what the bare slabs gain in DFT. Band edges are those of the unstrained bulk crystals in HSE06, plus any spin–orbit shift, lined up by the atoms' potentials in each slab's middle, and followed to the interface along any field there. The spin–orbit shifts of PbSe are HSE06's own, on that build. They're how far the whole zone's edges move, against the mean potential, when the coupling is turned on.", "check_against_measurements": {"summary": "The barriers were compared with published measurements on 249 pairs, whatever face was measured and with a pair's two barriers related by its measured gap, and were 0.45 eV off for electrons and 0.53 for holes (root mean square), with the largest misses on wide gaps. Their differences between two substrates under one metal beat predicting none, though for electrons only narrowly without the gaps of over 5 eV, but those between two metals on one substrate didn't: they were 0.44 eV off against 0.38, though 70% of those measured at 0.2 eV or more had the right sign. The works were compared with those of 62 pairs, mostly from liquid drops on ceramics or glass and then raised by 28% (the median by which the solid metals' calculated surface energies exceed their liquids' measured surface tensions), and were 0.76 J/m² too high on average, most of all on nitrides, SiC and diamond, and their differences were worse than predicting none (1.04 against 0.54 J/m²). The dipole is unchecked. Where two metals' barriers were calculated to differ by 0.65 eV or more, the measured difference was typically a third of that, so a ranking of metals is the calculation's, and may not hold in real contacts. The 25 electron barriers that were calculated at 0.6 eV or less, with 1.5 eV or more for holes, were 0.5 eV too low on average. About a fifth of the library was added after this comparison: most of its magnets, ordered alloys and semimetals, every crystal of over 24 atoms, and those with Pr, Nd or a noble gas. Eleven electron barriers with those metals, seven of them Cr's, were then 0.77 eV off, or 0.43 without Cr on BN, which was 2.2 eV too low. Three more were stopped unfinished.", "properties": {"electron barrier": {"bar": "missed, with an error in a change of substrate of 0.63 eV, against a bar of 0.40 and 1.31 for predicting no change", "least_change_taken_as_resolved": "0.65 eV"}, "hole barrier": {"bar": "missed, with an error in a change of substrate of 0.80 eV, against a bar of 0.40 and 1.71 for predicting no change", "least_change_taken_as_resolved": "0.8 eV"}}, "failed": {"a barrier's change between two metals on one substrate": "an error of 0.44 eV, against a bar of 0.40 and 0.38 for predicting no change", "work of separation": "an error in a change of 1.04 J/m², against a bar of 0.45 and 0.54 for predicting no change"}}, "known_limit": "Against measurements of liquid metals on crystals with a gap, this method's works of separation did worse than predicting no change. They are those of ideal, clean faces, and can be many times the measured ones, above all on diamond, SiC and nitrides. Our DFT code often warns that a k-mesh, which is shifted off Γ, lacks the crystal's symmetry. For 107 bulk crystals with that warning, the HSE06 gaps were within 0.1 eV of VASP's. Its effect on the slabs is untested.", "warnings": ["Nothing tests how far the two crystals would react in time, or whether this interface could be grown. Other faces, endings or oxygen contents can give very different values."], "caution": "Some of these results are doubtful; see the notes after them.", "substrate": {"formula": "PbSe", "space_group": "Fm-3m", "lattice_lengths_A": [6.145, 6.145, 6.145], "face": "(100)", "cells_in_the_ending": 1, "outer_planes_before_relaxing": "PbSe, PbSe at 3.1 Å", "on_the_relaxed_bare_face": "each element's outermost atom lies at a depth of 0.0 Å for Se and 0.1 Å for Pb", "hse06_gap_eV": 0.15, "r2scan_rvv10_gap_without_spin_orbit_coupling_eV": 0.57, "spin_orbit_coupling_included": true, "bare_ionisation_energy_eV": 4.52, "bare_electron_affinity_eV": 4.36}, "film": {"formula": "PtSe2", "space_group": "P-3m1", "lattice_lengths_A": [3.73, 3.73, 5.346], "face": "(0001)", "cells_in_the_ending": 1, "outer_planes_before_relaxing": "Se, Pt at 1.3 Å, Se at 2.6 Å", "on_the_relaxed_bare_face": "each element's outermost atom lies at a depth of 0.0 Å for Se and 1.4 Å for Pt", "note": "The lattice lengths are the unstrained crystal's, and the bare levels the strained film's.", "bare_work_function_eV": 4.95}, "fit": "5 cells of PtSe₂(0001) on 3 of PbSe(100), with [1-100] along [001], in 56.6 Å² and 93 atoms; the film is strained by −1.2% and −4.9% in the plane and +5.0% along its normal", "values": {"electron_barrier_eV": 0.16, "hole_barrier_eV": -0.01, "work_of_separation_J_per_m2": 0.42, "shortest_distance_across_A": 3.5, "interface_dipole_eV": 0.42}, "standard_errors": {"electron_barrier_eV": 0.27, "hole_barrier_eV": 0.27, "interface_dipole_eV": 0.27}, "definitions": {"electron_barrier_eV": "The substrate's conduction edge less the Fermi level.", "hole_barrier_eV": "The Fermi level less the substrate's valence edge.", "work_of_separation_J_per_m2": "The energy to part the interface into two relaxed slabs, with the film still strained.", "shortest_distance_across_A": "The shortest distance between an atom of the substrate and one of the film.", "interface_dipole_eV": "How far joining raises the film's levels against the substrate's, from where a common vacuum level puts them.", "standard_errors": "Rough allowances for tied endings, a field in a slab, charge in r²SCAN's bands or a semimetal's gap on the k-mesh. They aren't statistical, and leave out the method's own error."}, "search": ["the learned potential PET-MAD, with D3's dispersion, relaxed 32 placings, and has a work of separation of 0.49 J/m² for this one", "PbSe ends, before relaxing and in one cell of its face, in PbSe, PbSe at 3.1 Å", "PtSe₂ ends, before relaxing and in one cell of its face, in Se, Pt at 1.3 Å, Se at 2.6 Å"], "other_endings": [], "bonding": "shortest distance across 3.50 Å (Se–Pb, the film's atom first); contacts within 1.17 times their covalent radii and 0.7 Å of both atoms' shortest: none", "structure": {"cell_A": [[4.345, 4.345, 0.0], [-8.69, 4.345, 0.0], [0.0, 0.0, 51.84]], "symbols": "Pb Se Pb Se Pb Se Pb Se Pb Se Pb Se Pb Se Pb Se Pb Se Pb Se Pb Se Pb Se Pb Se Pb Se Pb Se Pb Se Pb Se Pb Se Pb Se Pb Se Pb Se Pb Se Pb Se Pb Se Se Pt Se Se Pt Se Se Pt Se Se Pt Se Se Pt Se Se Pt Se Se Pt Se Se Pt Se Se Pt Se Se Pt Se Se Pt Se Se Pt Se Se Pt Se Se Pt Se Se Pt Se", "substrate_atoms": 48, "positions_from_the_learned_potential_A": [[-2.18, 6.52, 6.72], [-4.35, 4.34, 6.7], [-4.35, 4.34, 9.6], [-2.18, 6.51, 9.6], [-2.17, 6.52, 12.8], [-4.35, 4.35, 12.8], [-4.35, 4.35, 15.88], [-2.17, 6.52, 15.88], [-2.17, 6.52, 18.95], [-4.35, 4.35, 18.95], [-4.35, 4.35, 22.02], [-2.17, 6.52, 22.02], [-2.18, 6.52, 25.23], [-4.35, 4.36, 25.21], [-4.37, 4.31, 28.16], [-2.16, 6.56, 28.09], [2.17, 2.17, 6.72], [-4.35, 8.68, 6.7], [4.34, 4.34, 9.6], [2.17, 2.17, 9.6], [2.17, 2.17, 12.8], [0.0, 0.0, 12.8], [0.0, 0.0, 15.88], [2.17, 2.17, 15.88], [2.17, 2.17, 18.95], [0.0, 0.0, 18.95], [0.0, 0.0, 22.02], [2.17, 2.17, 22.02], [2.17, 2.18, 25.23], [-0.0, 0.01, 25.21], [-4.36, 8.66, 28.16], [2.18, 2.2, 28.09], [-2.18, 2.17, 6.72], [-0.0, 4.34, 6.7], [-0.0, 4.34, 9.6], [-2.18, 2.17, 9.6], [-2.17, 2.17, 12.8], [0.0, 4.35, 12.8], [0.0, 4.35, 15.88], [-2.17, 2.17, 15.88], [-2.17, 2.17, 18.95], [0.0, 4.35, 18.95], [0.0, 4.35, 22.02], [-2.17, 2.17, 22.02], [-2.19, 2.17, 25.23], [-0.02, 4.34, 25.2], [0.01, 4.34, 28.16], [-2.21, 2.16, 28.09], [-2.5, 7.13, 45.14], [-1.9, 5.13, 43.76], [-0.43, 6.6, 42.41], [-2.39, 7.25, 39.6], [-1.8, 5.24, 38.23], [-4.67, 2.36, 36.85], [-2.29, 7.33, 34.04], [-1.68, 5.34, 32.66], [-4.54, 2.47, 31.29], [-0.76, 1.05, 45.14], [-4.5, 7.74, 43.76], [-7.38, 4.86, 42.41], [-0.65, 1.16, 39.6], [-4.4, 7.85, 38.23], [-7.28, 4.97, 36.85], [-0.54, 1.27, 34.03], [-4.3, 7.94, 32.69], [-7.18, 5.05, 31.31], [-5.97, 6.27, 45.14], [-5.37, 4.26, 43.76], [-3.9, 5.73, 42.41], [-5.87, 6.38, 39.6], [-5.27, 4.37, 38.23], [-3.8, 5.84, 36.85], [-5.77, 6.47, 34.05], [-5.16, 4.46, 32.68], [-3.71, 5.93, 31.31], [-3.36, 3.66, 45.14], [-2.76, 1.65, 43.76], [-1.29, 3.12, 42.41], [-3.26, 3.77, 39.6], [-2.67, 1.76, 38.23], [-1.2, 3.23, 36.85], [-3.14, 3.87, 34.03], [-2.54, 1.87, 32.66], [-1.07, 3.35, 31.29], [0.11, 4.53, 45.14], [0.71, 2.52, 43.76], [2.18, 3.99, 42.41], [0.21, 4.64, 39.6], [0.81, 2.63, 38.23], [2.28, 4.1, 36.85], [0.33, 4.74, 34.02], [0.93, 2.73, 32.66], [2.4, 4.21, 31.29]], "relaxed_positions_A": [[-2.18, 6.52, 6.72], [-4.35, 4.34, 6.7], [-4.35, 4.34, 9.6], [-2.18, 6.51, 9.6], [-2.17, 6.52, 12.8], [-4.35, 4.35, 12.8], [-4.35, 4.35, 15.88], [-2.17, 6.52, 15.88], [-2.17, 6.52, 18.95], [-4.35, 4.35, 18.95], [-4.35, 4.35, 22.02], [-2.17, 6.52, 22.02], [-2.16, 6.53, 25.2], [-4.33, 4.36, 25.2], [-4.33, 4.35, 28.13], [-2.14, 6.55, 28.11], [2.17, 2.17, 6.72], [-4.35, 8.68, 6.7], [4.34, 4.34, 9.6], [2.17, 2.17, 9.6], [2.17, 2.17, 12.8], [0.0, 0.0, 12.8], [0.0, 0.0, 15.88], [2.17, 2.17, 15.88], [2.17, 2.17, 18.95], [0.0, 0.0, 18.95], [0.0, 0.0, 22.02], [2.17, 2.17, 22.02], [2.18, 2.18, 25.2], [0.01, 0.02, 25.2], [-4.34, 8.7, 28.13], [2.2, 2.21, 28.11], [-2.18, 2.17, 6.72], [-0.0, 4.34, 6.7], [-0.0, 4.34, 9.6], [-2.18, 2.17, 9.6], [-2.17, 2.17, 12.8], [0.0, 4.35, 12.8], [0.0, 4.35, 15.88], [-2.17, 2.17, 15.88], [-2.17, 2.17, 18.95], [0.0, 4.35, 18.95], [0.0, 4.35, 22.02], [-2.17, 2.17, 22.02], [-2.17, 2.18, 25.19], [-0.0, 4.35, 25.2], [0.03, 4.37, 28.13], [-2.17, 2.18, 28.09], [-2.51, 7.1, 45.23], [-1.91, 5.1, 43.85], [-0.44, 6.57, 42.49], [-2.41, 7.22, 39.69], [-1.81, 5.21, 38.32], [-4.69, 2.33, 36.94], [-2.31, 7.32, 34.02], [-1.7, 5.33, 32.65], [-4.56, 2.45, 31.27], [-0.78, 1.02, 45.23], [-4.52, 7.71, 43.85], [-7.4, 4.83, 42.49], [-0.67, 1.13, 39.69], [-4.42, 7.82, 38.32], [-7.3, 4.94, 36.94], [-0.55, 1.25, 34.01], [-4.31, 7.93, 32.66], [-7.19, 5.04, 31.29], [-5.99, 6.24, 45.23], [-5.39, 4.23, 43.85], [-3.92, 5.7, 42.49], [-5.89, 6.35, 39.69], [-5.29, 4.34, 38.32], [-3.82, 5.81, 36.94], [-5.78, 6.45, 34.02], [-5.18, 4.45, 32.66], [-3.72, 5.91, 31.29], [-3.38, 3.63, 45.23], [-2.78, 1.62, 43.85], [-1.31, 3.09, 42.49], [-3.28, 3.74, 39.69], [-2.68, 1.73, 38.32], [-1.22, 3.2, 36.94], [-3.16, 3.86, 34.01], [-2.56, 1.86, 32.65], [-1.09, 3.33, 31.28], [0.09, 4.5, 45.23], [0.69, 2.49, 43.85], [2.16, 3.96, 42.49], [0.2, 4.61, 39.69], [0.79, 2.6, 38.32], [2.26, 4.07, 36.94], [0.31, 4.73, 34.0], [0.91, 2.72, 32.65], [2.38, 4.2, 31.27]], "largest_force_eV_per_A": 0.012}, "notes_on_the_results": {"warnings": ["Spin–orbit coupling may close or invert PbSe's gap, so its edges may be out by a few tenths of an eV.", "The Fermi level has reached r²SCAN's own valence band, whose carriers hold it back, so the barriers are less sure. The edges are read just behind the relaxed atoms.", "A negative barrier's size isn't reliable, since the edges were corrected after the charge had settled, and the k-mesh misses the band's extremum. It means that there is little or no barrier, and that the other is about the gap.", "PtSe₂ has few states at its Fermi level, which its faces, strain or doping can therefore move, and it's calculated without spin–orbit coupling. On this k-mesh its slab shows a gap of 0.53 eV, within which that level is unsure, and the standard errors allow half of it.", "The calculated cell of PtSe₂ differs in shape from its measured one by over 5%, so the fit and the strains may not be the real crystal's.", "The comparison with measurements had no search of the whole zone, and took every spin–orbit shift from r²SCAN, so it doesn't test how the edges of PbSe are found here."]}, "run_times": ["structure search with the learned potential PET-MAD and D3 (93 atoms): 101 s on 16 vCPUs (AMD EPYC).", "r²SCAN+rVV10 potentials and edges of a bulk crystal in our DFT code (2 atoms): 4 s on 16 vCPUs (AMD EPYC).", "HSE06 band edges of a bulk crystal in our DFT code (2 atoms): 6 s on 16 vCPUs (AMD EPYC).", "r²SCAN+rVV10 relaxation of a slab in our DFT code, 3 runs (45 to 93 atoms): 38 to 373 s each on 16 vCPUs (AMD EPYC, Intel Xeon).", "r²SCAN+rVV10 single point of a slab in our DFT code (93 atoms): 539 s on 60 vCPUs (Intel Xeon).", "r²SCAN+rVV10 single point of a slab in our DFT code, 2 runs (45 to 48 atoms): 162 to 208 s each on 16 vCPUs (AMD EPYC, Intel Xeon).", "HSE06 band edges of PbSe, at listed points and over the zone, in our DFT code (2 atoms): 9 s on 16 vCPUs (Intel Xeon).", "HSE06 band edges of PbSe over the zone, without and with spin–orbit coupling, each started from r²SCAN, in our DFT code (2 atoms): 41 s on 16 vCPUs (Intel Xeon)."]}